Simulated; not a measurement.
{"formula": "K3AlF6", "space_group": "I4/m", "property": "relaxed structure and ground state", "method": {"name": "SCAN", "program": "VASP 6.6.1", "in_general": "The crystal is relaxed with density functional theory in VASP, a plane-wave PAW code, using SCAN, a meta-GGA functional, with spin. DFT starts from a learned potential's guess (PET-MAD or PET-OMat) where that lies near the starting structure, and from the starting structure too where the guess goes far. A few collinear magnetic orders are tried wherever a moment survives, and the relaxation keeps the starting symmetry unless such an order lowers it. All this is at 0 K, for perfectly ordered crystals, without zero-point energy, spin–orbit coupling, a Hubbard U or long-range dispersion forces. VASP gives the energies, forces and stresses, and our own optimiser moves the atoms and the cell, with the stress corrected for the finite cutoff.", "caveats": ["This is β-K₃AlF₆, which is stable only when hot. The form at room temperature is a far larger superstructure, with other rotations of the AlF₆ octahedra."]}, "structure": {"cell": {"a": 13.19, "c": 8.524}, "sites": [["K", "2a", 0, 0, 0], ["K", "4d", 0, 0.5, 0.25], ["K", "8h", 0.2374, 0.4117, 0], ["K", "16i", 0.1057, 0.2157, 0.2264], ["Al", "2b", 0, 0, 0.5], ["Al", "8h", 0.0924, 0.6955, 0], ["F", "4e", 0, 0, 0.2901], ["F", "8h", 0.0385, 0.3486, 0], ["F", "8h", 0.0454, 0.8227, 0], ["F", "8h", 0.1367, 0.5684, 0], ["F", "8h", 0.2215, 0.7449, 0], ["F", "8h", 0.3759, 0.5619, 0], ["F", "16i", 0.0939, 0.6973, 0.213]], "relaxed_in": "SCAN", "starting_structure": "a calculated one from the Materials Project", "before_relaxation": {"space_group": "I4/m", "cell": {"a": 13.239, "c": 8.56}, "sites": [["K", "2a", 0, 0, 0], ["K", "4d", 0, 0.5, 0.25], ["K", "8h", 0.2368, 0.412, 0], ["K", "16i", 0.1064, 0.2148, 0.226], ["Al", "2b", 0, 0, 0.5], ["Al", "8h", 0.0927, 0.6957, 0], ["F", "4e", 0, 0, 0.2902], ["F", "8h", 0.0385, 0.3467, 0], ["F", "8h", 0.0479, 0.8236, 0], ["F", "8h", 0.1353, 0.5682, 0], ["F", "8h", 0.2222, 0.7432, 0], ["F", "8h", 0.3762, 0.5618, 0], ["F", "16i", 0.0942, 0.6976, 0.2126]]}}, "values": {"volume_Å3_per_atom": 14.83, "density_g_per_cm3": 2.89, "formation_energy_eV_per_atom": -3.47, "band_gap_eV": 7.63, "least_direct_gap_eV": 7.63, "magnetic_order": "none"}, "notes_on_the_results": {"notes": ["Relaxed K₃AlF₆: space group I4/m, 50 atoms in the primitive cell, 14.83 Å³ per atom, 2.89 g/cm³", "Neighbours: K1 has 6 F (4 at 2.41 and 2 at 2.47 Å) [KF₆ octahedron]. K2 has 12 F (4 at 2.90, 4 at 2.93 and 4 at 2.96 Å) [KF₁₂ cuboctahedron]. K3 has 7 F at 2.46 to 2.75 Å [distorted KF₇ pentagonal bipyramid]. K4 has 11 F at 2.69 to 3.21 Å. Al1 and Al2 have 6 F at 1.77 to 1.83 Å [AlF₆ octahedron]. F1 and F4 have 1 Al at 1.77 to 1.79 Å and 5 K (1 at 2.46 to 2.47 and 4 at 2.93 to 3.21 Å). F2 and F5 have 1 Al at 1.82 Å and 5 K at 2.52 to 3.08 Å. F3 and F7 have 1 Al at 1.79 to 1.82 Å and 5 K (1 at 2.41 to 2.50 and 4 at 2.82 to 3.11 Å). F6 has 1 Al at 1.83 Å and 4 K at 2.69 Å. The shortest K–Al distance is 3.45 Å and K–K 3.52 Å.", "Formation energy: −3.470 eV per atom, from bcc K (space group Im-3m), fcc Al (space group Fm-3m) and F₂ molecules.", "Magnetism: no moments survive from a start with parallel spins.", "Band gap (SCAN): 7.63 eV, direct, at Γ."]}, "run_times": {"this_calculation": ["The learned potential PET-MAD, first guess at the structure, which DFT may not use (50 atoms): 13 s on 4 vCPUs (Intel Xeon).", "VASP, SCAN single point, 2 runs (50 atoms): 17 min (32 k-points) and 30 min (3×3×3 k-mesh, spin-polarised, light settings) on 16 vCPUs.", "The learned potential PET-OMat, finite-difference Hessian to precondition DFT's relaxation (50 atoms): 13 s on 4 vCPUs (Intel Xeon).", "VASP, SCAN relaxation (50 atoms, 3×3×3 k-mesh, 3 steps): 19 min on 16 vCPUs (Intel Xeon).", "VASP, SCAN single point with band energies (50 atoms, 3×3×3 k-mesh, bands at 42 k-points): 50 min on 16 vCPUs (AMD EPYC).", "Together these used 31 vCPU-hours."]}}